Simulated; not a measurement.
{"formula": "BaSr2(AsO4)2", "space_group": "R-3m", "property": "dielectric response", "method": {"name": "r²SCAN perturbation theory, at 0 K", "program": "dft", "known_error": "In our tests against measurements, in r²SCAN, electronic permittivities of main-group and closed-shell compounds were typically 4% too high (65 crystals)."}, "notes": ["The indices and the reflectance, at normal incidence, hold well below the gap and above the vibrations, and the polarisability is by Clausius and Mossotti's relation. A single permittivity is a mean over directions, and the single index and the reflectance follow from the mean electronic permittivity. The principal indices are listed lowest first, and the birefringence is their spread.", "Tensors have x along a and y in the plane of a and b, and a Born tensor is that of the atom at its site's listed position, with a row for each direction of the field. An element's sites are numbered in the structure's order.", "The listed frequencies are harmonic, at Γ and transverse, with each degenerate set given once, and a negative one is imaginary. Stability away from Γ wasn't calculated.", "The remaining notes are on the crystal's structure and ground state.", "The gap in r²SCAN is typically 20 to 30% too narrow, by our tests."], "caution": "Some of these results are doubtful; see the notes after them.", "structure": {"cell": {"a": 5.638, "c": 20.449}, "sites": [["Ba", "3a", 0, 0, 0], ["Sr", "6c", 0, 0, 0.2048], ["As", "6c", 0, 0, 0.4092], ["O", "6c", 0, 0, 0.3265], ["O", "18h", 0.1629, 0.8371, 0.5625]], "relaxed_in": "r²SCAN", "starting_structure": "a calculated one, made by putting other elements into a structure from the Materials Project or the Crystallography Open Database and relaxing it with the learned potential PET-OMat"}, "values": {"static_permittivity": null, "electronic_permittivity": 3.21, "ionic_permittivity": null, "refractive_index": 1.79, "principal_refractive_indices": [1.789, 1.789, 1.8], "birefringence": 0.011, "reflectance_below_the_gap": 0.081, "electronic_polarisability_Å3_per_formula_unit": 19.0, "static_permittivity_tensor": null, "electronic_permittivity_tensor": [[3.2, 0, 0], [0, 3.2, 0], [0, 0, 3.24]], "born_charges_e": [{"site": "Ba", "mean": 2.68, "tensor": [[2.67, 0, 0], [0, 2.67, 0], [0, 0, 2.71]]}, {"site": "Sr", "mean": 2.71, "tensor": [[2.57, 0, 0], [0, 2.57, 0], [0, 0, 2.99]]}, {"site": "As", "mean": 3.29, "tensor": [[3.26, 0, 0], [0, 3.26, 0], [0, 0, 3.35]]}, {"site": "O1", "mean": -1.78, "tensor": [[-1.4, 0, 0], [0, -1.4, 0], [0, 0, -2.53]]}, {"site": "O2", "mean": -1.85, "tensor": [[-2.14, 0.38, 0.2], [0.38, -1.7, -0.12], [0.24, -0.14, -1.72]]}], "infrared_active_frequencies_cm-1": [70, 96, 163, 173, 189, 359, 379, 383, 797, 813, 834], "permittivity_that_each_adds": null, "other_optical_frequencies_cm-1": [-89, 81, 110, 126, 130, 188, 215, 321, 393, 491, 793, 814, 834], "highest_polar_longitudinal_frequency_cm-1": 886}, "ground_state": {"method": "r²SCAN", "program": "dft", "energy_above_hull_meV_per_atom": 10, "magnetic_order": "none"}, "notes_on_the_results": {"notes": ["The static permittivity is too unsure to count as a result. A vibration at Γ is imaginary, at 89i cm⁻¹, so in r²SCAN the crystal would distort, unless zero-point motion or heat holds it. The ions' response holds only at a minimum. Moving the atoms along the vibration at 89i cm⁻¹ would lower the space group to R-3. As calculated, the static permittivity would be 20.7 in the plane of a and b and 9.17 along c, with a mean of 16.9.", "The lowest optical vibration's kinetic energy is 100% O, and the highest one's 94% O.", "By site, the lowest vibration's kinetic energy is 100% O2.", "The structure's symmetry forbids piezoelectricity."]}, "run_times": {"this_property": ["r²SCAN DFPT Γ-point phonons, permittivity and Born charges with their ground state (13 atoms, 4×4×4 k-mesh, further k-points of its own for the field's response): 21 s on 16 vCPUs (AMD EPYC)."]}}